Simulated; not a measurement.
{"formula": "Sb3AsSe6", "space_group": "P2_1/m", "property": "Bader charges", "method": {"name": "r²SCAN+rVV10, with Bader's analysis of the density", "program": "our DFT code", "known_error": "In our tests on over 100 crystals, our DFT code's and VASP's mean charges of an element differed by 0.01 e in the median, and by about 0.3 e at most, in perchlorates, where our DFT code's match a calculation with all the electrons."}, "notes": ["Sites are numbered by element in the order of the structure's list, and are given only where an element's atoms differ by 0.05 e or more.", "A Bader charge is not an oxidation state: in a salt it's usually smaller, and in an alloy it also counts how the atoms share the space.", "Our own script averages the atoms' charges, and gives any maximum of the density on a bond between two like atoms of a non-metal or metalloid to those atoms.", "The values leave out spin–orbit coupling.", "The remaining notes are on the crystal's structure and ground state.", "The ground state's band edges weren't searched for again with spin–orbit coupling, so its gap with that may be too wide. The ground state's two gaps alone don't show whether spin–orbit coupling has inverted the bands."], "caution": "The crystal's structure or ground state is in some doubt; see the notes after the results.", "values": {"mean_charges_e": {"Sb": 1.0, "As": 0.58, "Se": -0.6}, "charges_of_unlike_sites_e": {"Sb1": 0.94, "Sb2": 1.02, "Sb3": 1.04, "Se1": -0.44, "Se2": -0.64, "Se3": -0.65, "Se4": -0.71, "Se5": -0.51, "Se6": -0.63}, "mean_basin_volumes_Å3": {"Sb": 23.2, "As": 21.8, "Se": 31.3}}, "structure": {"cell": {"a": 11.885, "b": 3.915, "c": 12.497, "beta": 106.19}, "sites": [["Sb", "2e", 0.0604, 0.25, 0.3418], ["Sb", "2e", 0.4304, 0.25, 0.8607], ["Sb", "2e", 0.645, 0.25, 0.5652], ["As", "2e", 0.8254, 0.25, 0.0534], ["Se", "2e", 0.0347, 0.25, 0.8815], ["Se", "2e", 0.2438, 0.25, 0.2669], ["Se", "2e", 0.3849, 0.25, 0.0552], ["Se", "2e", 0.4249, 0.25, 0.604], ["Se", "2e", 0.7478, 0.25, 0.2128], ["Se", "2e", 0.8666, 0.25, 0.5075]], "relaxed_in": "r²SCAN+rVV10", "starting_structure": "a calculated one from the Alexandria database"}, "ground_state": {"method": "r²SCAN+rVV10", "program": "our DFT code", "energy_above_hull_meV_per_atom": 44, "magnetic_order": "none"}, "notes_on_the_results": {"notes": ["The remaining notes are on the crystal's structure and ground state.", "In r²SCAN+rVV10, a gap as narrow as this crystal's is often half the real one, or less."]}, "run_times": {"this_property": ["Our DFT code, r²SCAN+rVV10 single point with Bader charges (20 atoms, 72 k-points): 24 s on 16 vCPUs (AMD EPYC)."]}}